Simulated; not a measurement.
{"formula": "Ta5NbC4", "space_group": "C2/m", "property": "Bader charges", "method": {"name": "r²SCAN, with Bader's analysis of the density", "program": "our DFT code", "known_error": "In our tests on over 100 crystals, our DFT code's and VASP's mean charges of an element differed by 0.01 e in the median, and by about 0.3 e at most, in perchlorates, where our DFT code's match a calculation with all the electrons."}, "notes": ["Sites are numbered by element in the order of the structure's list, and are given only where an element's atoms differ by 0.05 e or more.", "A Bader charge is not an oxidation state: in a salt it's usually smaller, and in an alloy it also counts how the atoms share the space.", "Our own script averages the atoms' charges, and gives any maximum of the density on a bond between two like atoms of a non-metal or metalloid to those atoms.", "Electrons between the atoms, as in an electride, count as an atom's unless the density has a maximum there.", "The values leave out spin–orbit coupling."], "structure": {"cell": {"a": 13.637, "b": 3.111, "c": 6.247, "beta": 103.75}, "sites": [["Ta", "2a", 0, 0, 0], ["Ta", "4i", 0.3328, 0, 0.1714], ["Ta", "4i", 0.3345, 0, 0.6571], ["Nb", "2c", 0, 0, 0.5], ["C", "4i", 0.1673, 0, 0.5853], ["C", "4i", 0.4967, 0, 0.245]], "relaxed_in": "r²SCAN", "starting_structure": "a calculated one from the Alexandria database"}, "values": {"mean_charges_e": {"Ta": 1.23, "Nb": 1.82, "C": -1.99}, "charges_of_unlike_sites_e": {"Ta1": 1.25, "Ta2": 1.08, "Ta3": 1.37}, "mean_basin_volumes_Å3": {"Ta": 14.7, "Nb": 10.4, "C": 11.2}}, "ground_state": {"method": "r²SCAN", "program": "our DFT code", "energy_above_hull_meV_per_atom": 85, "magnetic_order": "none"}, "run_times": {"this_property": ["Our DFT code, r²SCAN single point with Bader charges (10 atoms, 756 k-points): 17 s on 16 vCPUs (AMD EPYC)."]}}